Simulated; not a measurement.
{"title": "HCl breaking the Si–Si back bond of (*Si)₃SiBr, on Si(111), with one H on each top Si atom", "sort": "cleavage of a back bond", "process": "chemical etching, by neutral molecules or atoms in a vacuum, with no ions, light or solvent", "equation": "(*Si)₃SiBr + HCl(g) → (*Si)₂SiBrCl + *SiH", "notation": "A star marks an atom that is bound to the rest of the solid, a dot a dangling bond, and (g) one molecule or atom in the gas.", "surface": "Si(111), with one H on each top Si atom. On the reacting Si atom, Br took the place of H.", "molecules": ["HCl, hydrogen chloride"], "series": [{"series": "A molecule breaks one of a surface atom's bonds (the proton's relay: none; the surface: Si(111), with one H on each top Si atom; the site: 1; the bond: to *Si (a back bond); the atom's end groups: Br; the atom's bonds to the solid: 3)", "what_changes": "the etchant", "here": "HCl"}, {"series": "A molecule breaks one of a surface atom's bonds (the etchant: HCl; the proton's relay: none; the surface: Si(111), with one H on each top Si atom; the site: 1; the bond: to *Si (a back bond); the atom's bonds to the solid: 3)", "what_changes": "the atom's end groups", "here": "Br"}, {"series": "A molecule breaks one of a surface atom's bonds (the etchant: HCl; the proton's relay: none; the atom's end groups: Br; the atom's bonds to the solid: 3; the kind of bond: one to the solid)", "what_changes": "the surface and its site", "here": "Si(111), with one H on each top Si atom; site 1; (*Si)₃SiBr; bond to *Si (a back bond)"}], "method": {"slab": "The slab was cut from the bulk crystal, with 3 bilayers and an H-capped back. The lowest bilayer and its H are held. For this record DFT relaxed all but the 27 held atoms of the slab's 72 (Si₅₄H₁₇Br), in a periodic cell of 11.53 by 11.53 Å at 120° (1.15 nm²) that is 27.5 Å high. The cell's sides and the held atoms' places were set beforehand, with our DFT code, another plane-wave PAW code.", "dft": "Plane-wave PAW DFT in VASP 6.6.1, with a cutoff of 500 eV, a 2×2 mesh of k-points shifted from Γ by 0.5 and 0.5 of a step, Gaussian smearing of 0.01 eV and a dipole correction. Each gas is one molecule in a box, at the same cutoff. The PAW datasets are VASP's Br_GW, Cl_h, H_GW and Si, whose projectors are applied in real space on slabs. Structures were converged on r²SCAN+rVV10's own forces, to 0.03 eV/Å unless a doubt says otherwise, by our optimiser, in which a learned potential only chooses the next point. Each energy is then a single point from a fresh start, with its total moment held at a whole number. Where a closed shell on a slab had orbitals that polarise easily, or a narrow gap, a start with opposed moments was tried too, and a triplet if that won, if the gap was narrow or, in r²SCAN+rVV10, if one atom had filled and empty levels close together. A molecule with a small gap was tried at other total moments. Other methods began from r²SCAN+rVV10's moments, and on a slab kept an open shell's total. The lowest state is given, and that search can miss a lower one. The values in HSE06-D3(BJ), rev-vdW-DF2 and RPBE are such single points on r²SCAN+rVV10's structures, and not those methods' own minima or saddles. RPBE has no dispersion term, so can put a state that dispersion binds, as it does a large adsorbed molecule, far too high. Short launches in RPBE start each run, seed its spins, and print the charges of r²SCAN+rVV10's orbitals, which they then hold still. Their energies and forces, of which VASP can warn, aren't used. HSE06's exact exchange is on VASP's coarser grid (PRECFOCK = Fast), which by an estimate puts about 1% of such cases off by 0.02 to 0.05 eV, or over 10% of a small value.", "search": "Paths were searched with the potential PET-MAD (PET-MAD-S 1.6, learned from r²SCAN without spin), with D3(BJ) added. From 3 choices of reacting atoms it relaxed 294 poses with the bonds half made, tried to climb from 12 of them to saddles, and drove the bonds from 30 other starts, and found 9 paths, repeats included. 3 of the lowest paths were then tried in DFT. The record gives one that runs downhill from the gas if there is one, and otherwise the lowest, preferring those without side reactions. Each saddle has a negative curvature in DFT, and was followed down on both sides. A lower path, or another reaction altogether, may exist. Any barrier between the gas and the path's start wasn't searched for in DFT. Beside those counts, a second search from 28 new starts, with another learned potential, offered DFT two further paths. The path that is given came from it. The lowest product was also sought by a second search, from new starts.", "zero_point_terms": "They are harmonic, from the vibrations of 12 atoms at and around the reacting bonds, with all the others held. DFT's are from central differences of 0.03 Å, which soften the turning of an X–H, so that a free H₂'s or HF's reads up to about 200i cm⁻¹. "}, "known_errors": ["Where 17 saddles from the same search were set against experiments, mostly for small molecules on silicon and metals, r²SCAN+rVV10's energy from the gas was off by 0.38 eV on average (70% of their mean size), and too low in 16. Against seven measured activation energies of eliminations from silanes, halodisilanes and germanes in the gas, r²SCAN+rVV10 with zero-point terms was off by 0.18 eV on average (8%), and missed our mark on the changes between like reactions (0.28 eV off, or about 100% of their mean size). On those molecules ωB97M-V (7%) and CCSD(T) (5%) met our marks. The highest step of one atom's removal didn't predict the measured activation energies of eight whole etches of Si and SiO₂, and missed our mark. Three of those, all by halogens or their atoms, had a stage for which no path to a stable product was found, and the other five were off by 0.8 eV on average (about 80%). These checks, and any counts of repeated searches, are from calculations in our DFT code, another code. The quickest 26 of 28 steps that were searched afresh in both codes had the same sort of outcome, though in one a search found only a part of the path. Their r²SCAN+rVV10 barriers and other energies differed by a mean 0.018 eV (under 2%), and by at most 0.05 eV but for two reaction energies (0.13 and 0.28 eV), whose searches probably found different products. The other 2 weren't compared.", "In a random 44 steps with a whole barrier, a harder search from another seed moved that by a mean 0.04 eV (3%), and lowered no highest saddle by over 0.05 eV, but in two it found only a barrier 0.3 or 0.5 eV (5 or 48%) higher. Of eight with a partial or stray path, it lowered one by 1.05 eV (75% of those barriers' mean). Of 11 with no barrier, it gave a saddle in one. ", "Energies are electronic ones, extrapolated to no smearing, with no zero-point, thermal or entropy terms and no spin–orbit coupling. They hold for this slab and coverage, and the slab's size wasn't varied for this case."], "doubts": ["Some of these results are doubtful; see the notes after them."], "reacting_bonds": {"mechanism_searched": "The reacting Si atom gains Cl, and the Si atom from which it parts gains H.", "site_and_mechanism": "directly", "bonds_to_form": ["Si46–Cl73", "Si37–H74"], "bonds_to_break": ["Cl73–H74", "Si46–Si37"]}, "outcome": "Two saddles were found on the path.", "values": [{"quantity": "barrier", "definition": "The energy of saddle 2 less that of the path's start. It's the path's largest rise from a minimum to a later saddle.", "eV": {"r²SCAN+rVV10": 2.11, "HSE06-D3(BJ)": 2.2, "rev-vdW-DF2": 1.95, "RPBE": 2.36}, "agreement": "The slab's 3 methods with dispersion span 0.25 eV, or 12% of r²SCAN+rVV10's value.", "zero_point_term_to_add_eV": {"r²SCAN+rVV10": -0.05}}, {"quantity": "saddle's energy from the gas", "definition": "The energy of saddle 2 less that of the reactants apart. It's negative where the saddle lies below the gas's level.", "eV": {"r²SCAN+rVV10": 1.93, "HSE06-D3(BJ)": 1.98, "rev-vdW-DF2": 1.76, "RPBE": 2.37}, "agreement": "The slab's 3 methods with dispersion agree on the sign, and span 0.22 eV, or 11% of r²SCAN+rVV10's value. RPBE, without dispersion, has the same sign as r²SCAN+rVV10.", "zero_point_term_to_add_eV": {"r²SCAN+rVV10": -0.02}}, {"quantity": "reverse barrier, with further reactions", "definition": "The energy of saddle 1 less that of intermediate 1. It's the largest such rise on the way back from the path's end. It isn't that of the equation as written, since other bonds have changed too (in saddle 1, Si37–Si49 parted or parting; in intermediate 1, Si37–Si49 parted).", "eV": {"r²SCAN+rVV10": 1.81, "HSE06-D3(BJ)": 1.89, "rev-vdW-DF2": 1.64, "RPBE": 1.7}, "agreement": "The slab's 3 methods with dispersion span 0.25 eV, or 14% of r²SCAN+rVV10's value.", "zero_point_term_to_add_eV": {"r²SCAN+rVV10": -0.11}}, {"quantity": "adsorption energy", "definition": "The energy of the path's start less that of the reactants apart. It's negative where the gas binds, before it reacts. Only places near the reacting sites were searched.", "eV": {"r²SCAN+rVV10": -0.19, "HSE06-D3(BJ)": -0.22, "rev-vdW-DF2": -0.2, "RPBE": 0.02}, "agreement": "The slab's 3 methods with dispersion agree on the sign, and span 0.03 eV, or 16% of r²SCAN+rVV10's value.", "zero_point_term_to_add_eV": {"r²SCAN+rVV10": 0.03}}, {"quantity": "reaction energy", "definition": "The energy of the path's end less that of the reactants apart. It's negative where the step releases energy. The product is the minimum in which this path ends, and may not be the lowest.", "eV": {"HSE06-D3(BJ)": 1.29, "rev-vdW-DF2": 1.24, "RPBE": 1.87}, "zero_point_term_to_add_eV": {"r²SCAN+rVV10": 0.08}}, {"quantity": "reaction energy to the lowest product found", "definition": "The same equation's energy, to the lowest product of a separate search over sites and conformers, which a learned potential proposed and DFT relaxed. No path to that product was calculated. This case's series take this value. Its route or site: directly. In it Si37 is bonded to H74, Si31, Si50 and Si49; Si46 is bonded to Cl73, Br72, Si43 and Si45; Cl73 is bonded to Si46; H74 is bonded to Si37.", "eV": {"r²SCAN+rVV10": 0.38, "HSE06-D3(BJ)": 0.39, "rev-vdW-DF2": 0.34, "RPBE": 0.96}, "agreement": "The slab's 3 methods with dispersion agree on the sign, and span 0.05 eV, or 13% of r²SCAN+rVV10's value. RPBE, without dispersion, has the same sign as r²SCAN+rVV10."}], "rate_constants": {"about": "log₁₀ of rates in s⁻¹ over one saddle at one site, by harmonic transition-state theory. Each takes its method's energies, and r²SCAN+rVV10's quantum vibrations of the atoms that the zero-point terms cover, with those under 50 cm⁻¹ raised to that. The spread is that of the methods with dispersion. It isn't the whole error, since tunnelling, other paths, anharmonic motion and the other atoms' entropy are left out. None is given where a barrier is too low for the theory, or from a molecule that the method binds by under 3kT. They haven't been checked against measurements, and aren't rates of growth or etching.", "tables": [{"of": "From the gas over saddle 2. It's for a free site and an ideal gas at 1 Torr, and holds while adsorbed molecules mostly desorb again. None is given where they would mostly fill the site.", "rates": [{"celsius": 25, "log10_per_second": {"r²SCAN+rVV10": -29.6, "HSE06-D3(BJ)": -30.4, "rev-vdW-DF2": -26.7, "RPBE": -37.1}, "spread_in_decades": 3.7}, {"celsius": 250, "log10_per_second": {"r²SCAN+rVV10": -15.7, "HSE06-D3(BJ)": -16.2, "rev-vdW-DF2": -14.1, "RPBE": -20.0}, "spread_in_decades": 2.1}, {"celsius": 600, "log10_per_second": {"r²SCAN+rVV10": -8.2, "HSE06-D3(BJ)": -8.5, "rev-vdW-DF2": -7.2, "RPBE": -10.8}, "spread_in_decades": 1.3}]}, {"of": "From the path's start over saddle 2. The molecule can desorb instead, so this doesn't rank gases by how readily they react.", "rates": [{"celsius": 25, "log10_per_second": {"r²SCAN+rVV10": -23.3, "HSE06-D3(BJ)": -24.8, "rev-vdW-DF2": -20.6, "RPBE": null}, "spread_in_decades": 4.2}, {"celsius": 250, "log10_per_second": {"r²SCAN+rVV10": -8.4, "HSE06-D3(BJ)": -9.2, "rev-vdW-DF2": -6.8, "RPBE": null}, "spread_in_decades": 2.4}]}]}, "notes": ["Where two minima follow each other on the path, the saddle between them wasn't located. They can differ in conformation or in bonding."], "states": {"about": "All of these are r²SCAN+rVV10's, unless a key names another method. An atom's number is its place in the cell, and a bonded neighbour is any atom within about 1.3 times the sum of the covalent radii, which at a saddle can be a mere contact. Energies count from the surface before the step, with any arriving gas far away. An imaginary wavenumber is from DFT's curvature along a direction that the optimiser's model gave, so its size is roughly a lower limit. Stiff vibrations are the harmonic ones above 1300 cm⁻¹, of the atoms around the reacting bonds alone. A slab's gap and edges are those of the whole thin slab at its k-points, surface states and underside included, so they aren't the material's own. Those points omit Γ, so they can overstate even the slab's gap, and serve only to compare states. Where a molecule has no bound empty level, its LUMO is a state of its box. The dipole is the whole cell's, and is positive where its positive end is on top. Bader's charges are left out where their basins were doubtful, and on a slab with covalent bonds between like atoms, where their signs can mislead. Hirshfeld's are on another scale, and are usually several times smaller. ", "in_order": [{"state": "the surface before the step", "is": "a minimum", "lengths_Å": {"Si46–Si37": 2.34}, "stiff_vibrations_per_cm": [2151, 2154], "bonded_neighbours_Å": {"Si37": "Si46 2.34, Si50 2.35, Si49 2.35, Si31 2.35", "Si46": "Br72 2.26, Si45 2.34, Si37 2.34, Si43 2.34"}, "hirshfeld_charges_e": {"Si37": -0.01, "Si46": 0.07}, "gap_eV": {"r²SCAN+rVV10": 1.43, "HSE06-D3(BJ)": 1.85}, "band_edges_from_the_vacuum_eV": {"r²SCAN+rVV10": {"highest_filled": -5.25, "lowest_empty": -3.82}, "HSE06-D3(BJ)": {"highest_filled": -5.5, "lowest_empty": -3.65}}, "dipole_e_Å": -0.12}, {"state": "the arriving gas", "is": "a molecule of HCl", "lengths_Å": {"Cl73–H74": 1.28}, "stiff_vibrations_per_cm": [2979], "bonded_neighbours_Å": {"Cl73": "H74 1.28", "H74": "Cl73 1.28"}, "hirshfeld_charges_e": {"Cl73": -0.11, "H74": 0.11}, "homo_lumo_gap_eV": {"r²SCAN+rVV10": 7.79, "HSE06-D3(BJ)": 8.3}}, {"state": "the path's start", "is": "a minimum", "energy_eV": -0.19, "lengths_Å": {"Si46–Cl73": 5.25, "Si37–H74": 4.6, "Cl73–H74": 1.29, "Si46–Si37": 2.34}, "stiff_vibrations_per_cm": [2153, 2170, 2812], "bonded_neighbours_Å": {"Si37": "Si46 2.34, Si49 2.35, Si50 2.35, Si31 2.35", "Si46": "Br72 2.28, Si45 2.34, Si37 2.34, Si43 2.35", "Cl73": "H74 1.29", "H74": "Cl73 1.29"}, "hirshfeld_charges_e": {"Si37": -0.01, "Si46": 0.08, "Cl73": -0.1, "H74": 0.07}, "gap_eV": {"r²SCAN+rVV10": 1.43, "HSE06-D3(BJ)": 1.85}, "dipole_e_Å": -0.28}, {"state": "saddle 1", "is": "a saddle", "energy_eV": 1.89, "lengths_Å": {"Si46–Cl73": 3.35, "Si37–H74": 1.7, "Cl73–H74": 1.95, "Si46–Si37": 2.38}, "angles_deg": {"H74–Cl73–Si46": 54, "Si37–Si46–Cl73": 74, "Cl73–H74–Si37": 150, "Si46–Si37–H74": 82}, "imaginary_wavenumber_per_cm": 477, "stiff_vibrations_per_cm": [1463, 2168, 2198], "bonded_neighbours_Å": {"Si37": "H74 1.70, Si50 2.33, Si46 2.38, Si31 2.41, Si49 2.76", "Si46": "Br72 2.24, Si43 2.33, Si45 2.36, Si37 2.38", "Cl73": "none", "H74": "Si49 1.68, Si37 1.70"}, "hirshfeld_charges_e": {"Si37": 0.08, "Si46": 0.09, "Cl73": -0.23, "H74": -0.04}, "gap_eV": {"r²SCAN+rVV10": 1.41, "HSE06-D3(BJ)": 1.83}, "dipole_e_Å": -0.47, "other_bonds_since_the_reactants": "Si49–H74 formed"}, {"state": "intermediate 1", "is": "a minimum", "energy_eV": 0.09, "lengths_Å": {"Si46–Cl73": 3.93, "Si37–H74": 1.49, "Cl73–H74": 2.72, "Si46–Si37": 2.33}, "stiff_vibrations_per_cm": [2118, 2151, 2172], "bonded_neighbours_Å": {"Si37": "H74 1.49, Si50 2.32, Si31 2.33, Si46 2.33", "Si46": "Br72 2.25, Si43 2.33, Si37 2.33, Si45 2.34", "Cl73": "Si49 2.08", "H74": "Si37 1.49"}, "hirshfeld_charges_e": {"Si37": 0.04, "Si46": 0.07, "Cl73": -0.08, "H74": -0.09}, "gap_eV": {"r²SCAN+rVV10": 1.42, "HSE06-D3(BJ)": 1.85}, "dipole_e_Å": -0.22, "other_bonds_since_the_reactants": "Si49–Cl73 formed, and Si37–Si49 parted"}, {"state": "intermediate 2", "is": "a minimum", "energy_eV": 1.59, "lengths_Å": {"Si46–Cl73": 2.15, "Si37–H74": 1.63, "Cl73–H74": 2.83, "Si46–Si37": 2.44}, "other_bonds_since_the_reactants": "Si49–H74 formed, and Si37–Si49 parted"}, {"state": "saddle 2", "is": "a saddle", "energy_eV": 1.93, "lengths_Å": {"Si46–Cl73": 2.09, "Si37–H74": 1.6, "Cl73–H74": 4.13, "Si46–Si37": 3.07}, "angles_deg": {"H74–Cl73–Si46": 88, "Si37–Si46–Cl73": 71, "Cl73–H74–Si37": 41, "Si46–Si37–H74": 153}, "stiff_vibrations_per_cm": [1657, 2164, 2167], "bonded_neighbours_Å": {"Si37": "H74 1.60, Si31 2.33, Si50 2.37, Si49 2.42", "Si46": "Cl73 2.09, Br72 2.29, Si45 2.38, Si43 2.40", "Cl73": "Si46 2.09", "H74": "Si37 1.60, Si49 1.82"}, "hirshfeld_charges_e": {"Si37": -0.02, "Si46": 0.16, "Cl73": -0.07, "H74": -0.04}, "gap_eV": {"HSE06-D3(BJ)": 1.75}, "dipole_e_Å": -0.2, "other_bonds_since_the_reactants": "Si49–H74 formed"}, {"state": "the path's end", "is": "a minimum", "lengths_Å": {"Si46–Cl73": 2.07, "Si37–H74": 1.51, "Cl73–H74": 4.47, "Si46–Si37": 3.84}, "stiff_vibrations_per_cm": [2016, 2180, 2184], "bonded_neighbours_Å": {"Si37": "H74 1.51, Si49 2.32, Si50 2.32, Si31 2.33", "Si46": "Cl73 2.07, Br72 2.26, Si43 2.36, Si45 2.36", "Cl73": "Si46 2.07", "H74": "Si37 1.51"}, "hirshfeld_charges_e": {"Si37": 0.03, "Si46": 0.17, "Cl73": -0.05, "H74": -0.1}, "gap_eV": {"r²SCAN+rVV10": 1.54, "HSE06-D3(BJ)": 1.96}, "dipole_e_Å": -0.12}]}, "structures": {"about": "Positions in Å of the reacting groups and the atoms that hold them, with the vacuum along +z. The minima and saddles are r²SCAN+rVV10's. The slab is periodic in its plane, so two bonded atoms may be printed a cell apart.", "the path's start": "Si31 5.77 5.55 11.40; Si37 5.78 5.56 13.75; Si43 1.91 5.55 13.76; Si45 3.85 2.20 13.75; Si46 3.85 4.43 14.46; Si49 7.70 4.44 14.53; Si50 5.77 7.77 14.53; Br72 3.86 4.43 16.74; Cl73 6.93 2.67 18.33; H74 5.94 3.23 17.73", "saddle 1": "Si31 5.80 5.51 11.47; Si37 5.67 5.60 13.87; Si43 1.85 5.58 13.69; Si45 3.85 2.23 13.84; Si46 3.70 4.46 14.58; Si49 7.96 4.31 14.71; Si50 5.78 7.82 14.58; Br72 3.09 4.69 16.73; Cl73 6.15 3.46 16.63; H74 6.36 4.65 15.10", "saddle 2": "Si31 5.77 5.56 11.32; Si37 5.66 5.50 13.65; Si43 1.94 5.53 13.92; Si45 3.82 2.18 13.92; Si46 3.40 4.14 15.21; Si49 7.69 4.44 14.44; Si50 5.73 7.72 14.46; Br72 2.06 3.39 16.92; Cl73 4.78 4.93 16.57; H74 7.20 5.81 13.35", "the path's end": "Si31 5.72 5.52 11.33; Si37 6.37 5.90 13.54; Si43 1.92 5.56 13.87; Si45 3.85 2.21 13.87; Si46 3.35 4.15 15.13; Si49 7.79 4.37 14.56; Si50 5.76 7.89 14.56; Br72 2.22 3.50 16.97; Cl73 4.89 5.05 16.18; H74 7.57 6.59 12.94"}, "notes_on_the_results": {"doubts": ["Intermediate 2 lies 1.50 eV above intermediate 1. No path up to it was converged, so a higher saddle may lie there.", "By intermediate 1, Si37–Si49 parted too. The equation doesn't show that, and the energies include it.", "Another proposed path, which might be lower, came to nothing in DFT. It reacted in another way first.", "The path's end has H74 on the far side of Si37 from the bond that parted. "]}, "run_times": ["r²SCAN+rVV10 relaxation in VASP, with the learned potential PET-MAD choosing the steps (72 atoms): 493 s on 16 vCPUs (AMD EPYC).", "r²SCAN+rVV10 single point in VASP, after a rough start in RPBE, 16 runs (72 to 74 atoms): 212 to 414 s each on 32 vCPUs (AMD EPYC, Intel Xeon).", "search for the step's paths with the learned potential PET-MAD and D3(BJ), 2 runs (74 atoms): 2,230 to 3,371 s each on 16 vCPUs (AMD EPYC).", "starts for a second search with the learned potential PET-MAD and D3(BJ), 2 runs (74 atoms): 150 to 170 s each on 8 vCPUs (AMD EPYC).", "searches for saddles and their ends with a learned potential, and not DFT, 2 runs (74 atoms): 41 to 115 s each on one shared H100.", "single points on a second search's paths with the learned potential PET-MAD and D3(BJ), 2 runs (74 atoms): 22 to 31 s each on 4 vCPUs (AMD EPYC).", "r²SCAN+rVV10 relaxation in VASP, with the learned potential PET-MAD choosing the steps, 9 runs (72 to 74 atoms): 238 to 816 s each on 32 vCPUs (AMD EPYC, Intel Xeon).", "r²SCAN+rVV10 relaxation of a molecule in VASP, with the learned potential PET-MAD choosing the steps (2 atoms): 57 s on 8 vCPUs (AMD EPYC).", "r²SCAN+rVV10 single point of a molecule in VASP, after a rough start in RPBE (2 atoms): 91 s on 8 vCPUs (AMD EPYC).", "r²SCAN+rVV10 search for saddles and their ends in VASP, with the learned potential PET-MAD choosing the steps, 2 runs (74 atoms): 30,734 to 36,117 s each on 32 vCPUs (AMD EPYC, Intel Xeon).", "search for the lowest product with the learned potential PET-MAD and D3(BJ) (74 atoms): 114 s on 16 vCPUs (Intel Xeon).", "rev-vdW-DF2 single point of a molecule in VASP, after a rough start in RPBE (2 atoms): 48 s on 8 vCPUs (AMD EPYC).", "RPBE single point of a molecule in VASP, after a rough start in RPBE (2 atoms): 26 s on 8 vCPUs (AMD EPYC).", "HSE06-D3(BJ) single point of a molecule in VASP, after a rough start in RPBE (2 atoms): 37 s on 8 vCPUs (AMD EPYC).", "rev-vdW-DF2 single point in VASP, after a rough start in RPBE, 10 runs (72 to 74 atoms): 139 to 331 s each on 16 vCPUs (AMD EPYC, Intel Xeon).", "RPBE single point in VASP, after a rough start in RPBE, 10 runs (72 to 74 atoms): 131 to 405 s each on 16 vCPUs (AMD EPYC, Intel Xeon).", "HSE06-D3(BJ) single point in VASP, after a rough start in RPBE, 10 runs (72 to 74 atoms): 487 to 1,439 s each on 32 vCPUs (AMD EPYC, Intel Xeon).", "r²SCAN+rVV10 force constants by finite differences in VASP, 9 runs (72 to 74 atoms): 4,220 to 8,179 s each on 32 vCPUs (AMD EPYC, Intel Xeon).", "r²SCAN+rVV10 force constants by finite differences in VASP (2 atoms): 359 s on 8 vCPUs (AMD EPYC).", "first guesses at the step's saddles with the learned potential PET-MAD and D3(BJ) (74 atoms): 148 s on 16 vCPUs (AMD EPYC).", "relaxations with a learned potential, and not DFT (74 atoms): 39 s on one shared H100.", "checks of the proposed structures with the learned potential PET-MAD and D3(BJ) (74 atoms): 18 s on 8 vCPUs (Intel Xeon)."]}